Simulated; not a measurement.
{"formula": "LaRhSn2", "space_group": "Cmcm", "property": "dilute substitutional solute", "of": {"solute": "Ba"}, "method": {"name": "r²SCAN supercell, relaxed in a fixed cell and corrected for its strain", "program": "dft", "known_error": "In pure non-magnetic metals, plain r²SCAN missed 22 measured heats of solution by 0.13 eV on average and up to 0.5, 32 changes of volume by 0.6 Å³ and up to 3.8, with transition metals' the worst, and 18 bindings with a vacancy by 0.07 eV and up to 0.2, and all three heats at saturation were 0.3 to 0.7 eV too high; no compound was checked."}, "notes": ["One atom of Ba took the place of one of La or Sn or Rh in a supercell of 48 atoms that repeats every 10.3 Å, and the atoms were relaxed in the fixed cell. Each of four unlike sites was calculated.", "An element's sites are numbered in the order in which the structure lists them.", "The values leave out spin–orbit coupling."], "structure": {"cell": {"a": 4.576, "b": 18.861, "c": 4.618}, "sites": [["La", "4c", 0, 0.112, 0.25], ["Rh", "4c", 0, 0.3205, 0.25], ["Sn", "4c", 0, 0.4556, 0.25], ["Sn", "4c", 0, 0.7492, 0.25]], "relaxed_in": "r²SCAN", "starting_structure": "a calculated one from the Materials Project"}, "values": {"replaces": "La", "heat_of_solution_from_its_element_eV": -1.26, "chemical_potential_of_the_replaced_atom_for_that_heat_from_its_element_eV": -1.98, "heat_of_solution_at_saturation_eV": 0.19, "change_of_volume_Å3_per_solute_atom": 7.4}, "ground_state": {"method": "r²SCAN", "program": "dft", "energy_above_hull_meV_per_atom": 0, "magnetic_order": "none"}, "notes_on_the_results": {"notes": ["Its heat of solution on La is −1.26 eV, counted from bcc Ba (space group Im-3m), so dissolving it gives off heat. That is for the growth of the host that favours the solute most, with a chemical potential, counted from the element at 0 K, of −1.98 eV for La, in equilibrium with solid LaRh₂Sn₄ from the Materials Project. The heat would be 1.06 eV on Sn1, 1.30 eV on Rh and 1.75 eV on Sn2, in the growth that favours each. So those differences needn't be site preferences. The Ba prefers the site of La to that of Sn1 by 2.65 eV where the host is grown poorest in La, the site of La to that of Sn1 by 1.62 eV where it is poorest in Sn, and the site of La to that of Rh by 2.57 eV where it is poorest in Rh. At saturation the heat on La is 0.19 eV, with chemical potentials, counted from the elements at 0 K, of −1.30 eV for Ba and −1.82 eV for La, in equilibrium with solid La₂Rh₃Sn₅ from the Materials Project and solid BaSn from the Materials Project. The higher the heat at saturation, the less dissolves.", "With the Ba on La, relaxing moves the nearest atoms: 10 Sn by between 0.01 Å inwards and 0.10 Å outwards; 5 Rh by 0.03 Å outwards on average. The Ba ends 0.12 Å off the site, and as nearest neighbours has 10 Sn at 3.55 to 3.67 Å and 5 Rh at 3.57 to 4.06 Å. By the cell's stress and the host's bulk modulus, each atom of Ba would swell the crystal by 7.4 Å³, or 30% of a mean atom's volume. This state has no moments, and no run started with one on the solute.", "On Sn1 the Ba would change the volume by +12.1 Å³, ends 1.11 Å off the site, and has 1 Rh at 2.63 Å. On Sn2 it would change the volume by +16.4 Å³, and has 4 Rh at 2.80 to 2.87 Å and 4 Sn at 3.29 to 3.33 Å.", "With the Ba on Rh, a check fails. One La lies 7.4 Å away, about as far as the supercell reaches, yet its bond to one Rh, which is 7.2 Å from the defect, goes from 3.94 to 4.37 Å. So the distortion may be that of the defect and its copies together, and a lone one's may differ. That bears only on a much dearer site's figure.", "No site between the atoms was calculated. Each cell was relaxed again after the Ba had been pushed 0.3 Å off its place, so that no symmetry could hold it. That lowered the cell's energy by 0.33 eV for the lone Ba on Sn1, 2.23 eV for the lone Ba on Rh and 0.06 eV for the lone Ba on Sn2, and the results above are for those forms. A lower form may still have been missed. Zero-point motion and the entropy of vibrations are left out."]}, "run_times": {"this_property": ["Choice of a supercell: 3 s on 16 vCPUs (AMD EPYC).", "r²SCAN single point, 20 runs: from 29 s (8 atoms, 720 k-points) to 4.8 min (48 atoms, 120 k-points) on 16 vCPUs (AMD EPYC), summing to 50 min.", "r²SCAN relaxation in a fixed cell, 15 runs (48 atoms, 18 k-points): from 51 s (4 steps) to 4.5 min (18 steps) on 16 vCPUs (AMD EPYC), summing to 24 min.", "Together these used 20 vCPU-hours.", "Its runs, timed or not, include those on the perfect crystal, but not any shared ones behind its elements' energies and its competing phases."]}}